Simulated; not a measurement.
{"formula": "MgPd2Al", "space_group": "Fm-3m", "property": "orbital make-up of the electronic states", "method": {"name": "r²SCAN, with Löwdin's projections of the states", "program": "our DFT code", "known_error": "In our tests on 61 crystals, our DFT code and VASP agreed within 0.05 eV on a centre and 1 point on a share nine times in ten, but another choice of orbitals often changes a share by 10 to 60% of itself, and typically moves a centre by 0.1 eV, or by 0.3 for an early metal's d and 0.7 for a metal's p."}, "notes": ["Our DFT code projects the states on free atoms' orbitals, made orthogonal by Löwdin's method, and our own script averages over energy, so counts and shares are approximate.", "A shell's centre is the mean energy of the middle 80% of its filled states, over all its element's atoms, and its marks are the means around their 10% and 90% points. Its count includes its share of the bonds, so a formally empty shell has one too.", "Energies are from the Fermi level, and states are counted down to −12 eV, or −17 for Al 3p. A shell may have gaps between its marks, so its centre is a mean and needn't be a level. Weight in a distant band can pull a mark far out, and the centre too.", "Densities of states are of both spins, and are converged to about 5%, except beside narrow peaks and in dips. Those at the Fermi level are averaged over about 0.1 eV, so beside a steep edge they take in its tail.", "The rest of the states lies in shells that aren't named, such as most elements' outer s, or in no orbital, as between the atoms. Most metals' empty p shells aren't projected on, so their neighbours' counts and shares take in part of that weight."], "values": {"filled_shells": {"Pd 4d": {"electrons_per_atom": 9.5, "centre_eV": -3.65, "lower_mark_eV": -5.2, "upper_mark_eV": -2.3}, "Al 3p": {"electrons_per_atom": 2.5, "centre_eV": -3.5, "lower_mark_eV": -6.1, "upper_mark_eV": -0.4}}, "states_at_the_fermi_level_per_eV_per_atom": 0.36, "mean_states_per_eV_per_atom_in_ranges_from_the_fermi_level": {"−1.5 to 0 eV": 0.3, "−0.3 to 0 eV": 0.38, "0 to 0.3 eV": 0.34, "0 to 1.5 eV": 0.28}, "shares_at_the_fermi_level_percent": {"Al 3p": 39, "Pd 4d": 33, "the rest": 28}, "states_at_the_fermi_level_per_eV_per_atom_of_its_element": {"Pd 4d": 0.24, "Al 3p": 0.56}}, "structure": {"cell": {"a": 6.189}, "sites": [["Mg", "4a", 0, 0, 0], ["Pd", "8c", 0.25, 0.25, 0.25], ["Al", "4b", 0.5, 0.5, 0.5]], "relaxed_in": "r²SCAN", "starting_structure": "a calculated one from the Open Quantum Materials Database"}, "ground_state": {"method": "r²SCAN", "program": "our DFT code", "energy_above_hull_meV_per_atom": 0, "magnetic_order": "none"}, "notes_on_the_results": {"notes": ["Within 1.5 eV of the Fermi level the density of states, per eV and atom and averaged over about 0.1 eV, is highest (0.55) at −0.60 eV. It stays above half of that from −0.78 to +0.88 eV. Within 1.5 eV of the Fermi level it is lowest (0.14) at −1.10 eV."]}, "run_times": {"this_property": ["Our DFT code, r²SCAN single point with density of states (4 atoms, 10×10×10 k-mesh, 18×18×18 k-mesh for the density of states): 6 s on 4 vCPUs (AMD EPYC)."]}}